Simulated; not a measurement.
{"formula": "NbC", "space_group": "Fm-3m", "property": "orbital make-up of the electronic states", "method": {"name": "r²SCAN, with Löwdin's projections of the states", "program": "our DFT code", "known_error": "In our tests on 61 crystals, our DFT code and VASP agreed within 0.05 eV on a centre and 1 point on a share nine times in ten, but another choice of orbitals often changes a share by 10 to 60% of itself, and typically moves a centre by 0.1 eV, or by 0.3 for an early metal's d and 0.7 for a metal's p."}, "notes": ["Our DFT code projects the states on free atoms' orbitals, made orthogonal by Löwdin's method, and our own script averages over energy, so counts and shares are approximate.", "A shell's centre is the mean energy of the middle 80% of its filled states, over all its element's atoms, and its marks are the means around their 10% and 90% points. Its count includes its share of the bonds, so a formally empty shell has one too.", "Energies are from the Fermi level, and states are counted down to −17 eV. A shell may have gaps between its marks, so its centre is a mean and needn't be a level. Weight in a distant band can pull a mark far out, and the centre too.", "Densities of states are of both spins, and are converged to about 5%, except beside narrow peaks and in dips. Those at the Fermi level are averaged over about 0.1 eV, so beside a steep edge they take in its tail.", "The rest of the states lies in shells that aren't named, such as most elements' outer s, or in no orbital, as between the atoms. Most metals' empty p shells aren't projected on, so their neighbours' counts and shares take in part of that weight."], "values": {"filled_shells": {"Nb 4d": {"electrons_per_atom": 3.9, "centre_eV": null, "lower_mark_eV": null, "upper_mark_eV": -1.0}, "C 2p": {"electrons_per_atom": 3.3, "centre_eV": -4.54, "lower_mark_eV": -6.4, "upper_mark_eV": -1.9}}, "states_at_the_fermi_level_per_eV_per_atom": 0.35, "mean_states_per_eV_per_atom_in_ranges_from_the_fermi_level": {"−1.5 to 0 eV": 0.29, "−0.3 to 0 eV": 0.34, "0 to 0.3 eV": 0.37, "0 to 1.5 eV": 0.46}, "shares_at_the_fermi_level_percent": {"Nb 4d": 73, "C 2p": 23, "the rest": 4}, "states_at_the_fermi_level_per_eV_per_atom_of_its_element": {"Nb 4d": 0.51, "C 2p": 0.16}}, "structure": {"cell": {"a": 4.482}, "sites": [["Nb", "4a", 0, 0, 0], ["C", "4b", 0.5, 0.5, 0.5]], "relaxed_in": "r²SCAN", "starting_structure": "a measured one from the Crystallography Open Database"}, "ground_state": {"method": "r²SCAN", "program": "our DFT code", "energy_above_hull_meV_per_atom": 5, "magnetic_order": "none"}, "notes_on_the_results": {"notes": ["Part of Nb 4d lies far down, among the s bands, which pull its lower mark down to −10.3 eV, and can pull its centre too, which comes out at −4.68 eV, so neither is given as a value.", "Within 1.5 eV of the Fermi level the density of states, per eV and atom and averaged over about 0.1 eV, is highest (0.63) at +1.25 eV. Within 1.5 eV of the Fermi level it is lowest (0.21) at the lower end of that range."]}, "run_times": {"this_property": ["Our DFT code, r²SCAN single point with density of states (2 atoms, 14×14×14 k-mesh, 25×25×25 k-mesh for the density of states): 5 s on 4 vCPUs (AMD EPYC)."]}}